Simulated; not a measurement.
{"formula": "SrCa3Au", "space_group": "P2_1/m", "property": "relaxed structure and formation energy", "method": {"name": "r²SCAN", "program": "dft", "known_error": "On alloys and other crystals with few anions or none in our tests, it missed measured formation enthalpies by 0.05 eV per atom and volumes by 1.5% on average. Its competing phases and elements may have used any of our builds. Put on one zero, their energies agreed within 0.13 meV per atom in nine of ten, but about one magnetic run in fifty ended in another state."}, "notes": ["The values with spin–orbit coupling rest on a further run, with no atom moved. All the others leave it out.", "The hull is built from a list of measured and predicted phases of these elements, in the same method. Most of those were relaxed by a learned potential and then loosely by DFT, which in a few left the potential's cell as it was.", "In our tests the cohesive energies of 22 transition metals missed by 0.4 eV per atom on average, and a compound carries its elements' errors in proportion.", "The states at the Fermi level are averaged over about 0.1 eV.", "A label such as Ca1 counts that element's sites, in the structure's order.", "The formation energy is relative to fcc Sr (ferromagnetic in r²SCAN, unlike the real metal; the moments lower that metal by about 8 meV per Sr atom), fcc Ca and fcc Au."], "caution": "Some of these results are doubtful; see the notes after them.", "values": {"formation_energy_eV_per_atom": -0.354, "energy_above_hull_meV_per_atom": 50, "cohesive_energy_eV_per_atom": 2.65, "band_gap_eV": 0.0, "states_at_fermi_level_per_eV_per_atom": 0.76, "unenhanced_sommerfeld_coefficient_mJ_per_K2_per_mol_of_atoms": 1.8, "density_g_per_cm3": 3.46, "volume_Å3_per_atom": 38.88, "magnetic_order": "none", "formation_energy_with_spin_orbit_eV_per_atom": -0.362, "band_gap_with_spin_orbit_eV": 0.0, "states_at_fermi_level_with_spin_orbit_per_eV_per_atom": 0.78, "dimensions_of_bonding": 3, "is_polar": false, "nearest_neighbours_Å": {"Ca–Au": 2.96, "Sr–Au": 3.32}, "neighbours": {"Sr": "1 Au at 3.32 Å and 6 Ca at 3.87 to 4.11 Å", "Ca1": "2 Au at 3.06 and 3.20 Å (148° apart), 6 Ca (2 at 3.79, 2 at 3.83 and 2 at 3.85 Å) and 2 Sr at 3.91 and 4.04 Å", "Ca2": "2 Au at 2.96 and 2.98 Å (96° apart), 6 Ca at 3.79 to 3.97 Å and 2 Sr at 3.87 and 4.11 Å", "Au": "6 Ca at 2.96 to 3.20 Å and 1 Sr at 3.32 Å"}, "lowest_mixture_of_other_formulas": [{"formula": "Ca5Au2", "space_group": "C2/c", "share_of_atoms": 0.7, "formation_energy_eV_per_atom": -0.573, "structure_is_from": "the Materials Project"}, {"formula": "Sr2Ca", "space_group": "P-3m1", "share_of_atoms": 0.3, "formation_energy_eV_per_atom": -0.01, "structure_is_from": "our own calculations"}], "energy_above_that_mixture_meV_per_atom": 50}, "structure": {"cell": {"a": 6.023, "b": 8.337, "c": 7.85, "beta": 99.39}, "sites": [["Sr", "2e", 0.0274, 0.25, 0.082], ["Ca", "2e", 0.9211, 0.25, 0.5605], ["Ca", "4f", 0.4624, 0.0209, 0.7457], ["Au", "2e", 0.386, 0.25, 0.4506]], "relaxed_in": "r²SCAN", "before_relaxation": {"source": "a calculated one from the Alexandria database", "space_group": "P2_1/m", "cell": {"a": 6.145, "b": 7.981, "c": 7.934, "beta": 100}, "sites": [["Sr", "2e", 0.0199, 0.25, 0.0849], ["Ca", "2e", 0.9103, 0.25, 0.5699], ["Ca", "4f", 0.459, 0.0156, 0.753], ["Au", "2e", 0.3643, 0.25, 0.4535]]}}, "notes_on_the_results": {"notes": ["DFT reaches this structure both by itself and after a learned potential has taken the relaxation's first steps. No distortion of lower symmetry was looked for, except any that an order of spins or orbitals brings, so the crystal may be unstable against one.", "Another structure of this formula, one from Alexandria in space group Cm, lies 17 meV per atom below the crystal. That structure has a formation energy of −0.370 eV per atom and 37.2 Å³ per atom, and is listed with 10 atoms in its primitive cell. On its own mesh of k-points, that structure's gap is zero in r²SCAN.", "No moments survive from a start with parallel spins."]}, "run_times": {"relaxation_and_ground_state": ["The learned potential PET-MAD, first guess at the structure, which DFT may not use (10 atoms): 8 s on 4 vCPUs (AMD EPYC).", "r²SCAN single point, 3 runs (10 atoms): from 11 s (90 k-points, light settings) to 59 s (24 k-points, spin-polarised) on 4 vCPUs, summing to 1.7 min.", "r²SCAN single point (10 atoms, 90 k-points, spin-polarised, light settings): 27 s on 16 vCPUs (Intel Xeon).", "r²SCAN relaxation, 4 runs (10 atoms): from 22 s (240 k-points, 4 steps) to 42 s (40 k-points, spin-polarised, 4 steps) on 16 vCPUs (Intel Xeon), summing to 2.0 min.", "r²SCAN single point with band energies (10 atoms, 120 k-points, bands at 204 k-points): 14 s on 16 vCPUs (Intel Xeon).", "r²SCAN single point with density of states (10 atoms, 48 k-points, 384-point k-mesh for the density of states): 10 s on 16 vCPUs (AMD EPYC).", "r²SCAN+SOC single point with density of states (10 atoms, 48 k-points, 384-point k-mesh for the density of states): 82 s on 16 vCPUs (Intel Xeon).", "Together these used 75 vCPU-minutes."]}}